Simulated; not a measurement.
{"series": "Cd in conducting carbides, on a non-metal's site", "what_changes": "the host", "about": "These values are gathered from the members' own records, and the series may have further members that aren't given here. A pair of members is compared in the methods that have both. The methods disagree on it if two put it in opposite orders, each by more than any stated margin, and it's otherwise too close to tell if one is within that margin. Signs are counted likewise. A percentage is null where the mean size is within the margin. Agreement between methods doesn't show that they're right.", "quantities": [{"quantity": "the solution energy from the guest's element, with the replaced atom going to its own pure element, in eV", "methods_and_checks": [{"for": ["TiC (C site)", "Ti₂AlC (C site)", "Ti₃SiC₂ (C site)", "Ti₃SiC₂ (Si site)", "V₂AlC (C site)", "ZrC (C site)", "NbC (C site)", "Mo₂C (C site)", "hexagonal MoC (C site)", "HfC (C site)", "TaC (C site)", "Ta₂AlC (C site)", "Ta₂C (C site)", "WC (C site)", "W₂C (C site)"], "about": "Calculated in the DFT code at 0 K, at r²SCAN's structures, which began from a learned potential's search. The other methods are single points. These solution energies haven't been checked against measurements."}, {"for": ["VC (C site)"], "about": "The other methods are single points. These solution energies haven't been checked against measurements."}], "members": [{"member": "TiC (C site)", "r²SCAN": 5.73, "PBEsol": 5.47, "RPBE": 5.48, "optB86b-vdW": 5.51}, {"member": "Ti₂AlC (C site)", "r²SCAN": 8.29, "PBEsol": 7.84, "RPBE": 7.83, "optB86b-vdW": 7.76}, {"member": "Ti₃SiC₂ (C site)", "r²SCAN": 7.53, "PBEsol": 7.21, "RPBE": 7.15, "optB86b-vdW": 7.16}, {"member": "Ti₃SiC₂ (Si site)", "r²SCAN": 1.35, "PBEsol": 1.55, "RPBE": 1.42, "optB86b-vdW": 1.43}, {"member": "VC (C site)"}, {"member": "V₂AlC (C site)", "r²SCAN": 9.0, "PBEsol": 8.79, "RPBE": 8.58, "optB86b-vdW": 8.61}, {"member": "ZrC (C site)", "r²SCAN": 5.18, "PBEsol": 4.89, "RPBE": 5.03, "optB86b-vdW": 5.01}, {"member": "NbC (C site)", "note": "Its own record lists a doubt.", "r²SCAN": 6.18, "PBEsol": 5.88, "RPBE": 6.04, "optB86b-vdW": 5.93}, {"member": "Mo₂C (C site)", "r²SCAN": 7.85, "PBEsol": 7.98, "RPBE": 7.91, "optB86b-vdW": 7.75}, {"member": "hexagonal MoC (C site)", "r²SCAN": 9.75, "PBEsol": 9.53, "RPBE": 9.51, "optB86b-vdW": 9.41}, {"member": "HfC (C site)", "r²SCAN": 6.15, "PBEsol": 5.75, "RPBE": 5.9, "optB86b-vdW": 5.86}, {"member": "TaC (C site)", "r²SCAN": 7.71, "PBEsol": 7.2, "RPBE": 7.47, "optB86b-vdW": 7.27}, {"member": "Ta₂AlC (C site)", "r²SCAN": 9.6, "PBEsol": 9.21, "RPBE": 9.24, "optB86b-vdW": 9.1}, {"member": "Ta₂C (C site)", "r²SCAN": 9.83, "PBEsol": 9.33, "RPBE": 9.48, "optB86b-vdW": 9.26}, {"member": "WC (C site)", "r²SCAN": 11.38, "PBEsol": 11.01, "RPBE": 11.07, "optB86b-vdW": 10.94}, {"member": "W₂C (C site)", "r²SCAN": 7.17, "PBEsol": 7.22, "RPBE": 7.25, "optB86b-vdW": 6.95}]}, {"quantity": "the migration barrier of the guest and a vacancy as a pair, along the easiest direction, in eV", "methods_and_checks": [{"for": ["TiC (C site)", "Ti₃SiC₂ (Si site)", "ZrC (C site)", "NbC (C site)", "hexagonal MoC (C site)", "HfC (C site)", "TaC (C site)", "WC (C site)"], "about": "Calculated in the DFT code at 0 K, at r²SCAN's structures, which began from a learned potential's search. The other methods are single points. In compounds, activation energies were on average 51% off the measured ones, and 9 of 10 were too high. That misses our mark for the values."}, {"for": ["VC (C site)"], "about": "The other methods are single points. In compounds, activation energies were on average 51% off the measured ones, and 9 of 10 were too high. That misses our mark for the values."}], "members": [{"member": "TiC (C site)", "r²SCAN": 3.2, "PBEsol": 3.1, "RPBE": 2.92, "optB86b-vdW": 3.15}, {"member": "Ti₃SiC₂ (Si site)", "r²SCAN": 0.8, "PBEsol": 0.8, "RPBE": 0.76, "optB86b-vdW": 0.77}, {"member": "VC (C site)"}, {"member": "ZrC (C site)", "note": "Its own record lists a doubt.", "r²SCAN": 3.39, "PBEsol": 3.27, "RPBE": 3.14, "optB86b-vdW": 3.36}, {"member": "NbC (C site)", "note": "Its own record lists a doubt.", "r²SCAN": 2.96, "PBEsol": 3.0, "RPBE": 2.78, "optB86b-vdW": 2.98}, {"member": "hexagonal MoC (C site)", "note": "A host atom's hop limits the path, and atoms can take wrong sites well under its top. Cycles with two host atoms on wrong sites weren't tried, so the barrier is an upper bound. Its own record lists a doubt.", "r²SCAN": 2.62, "PBEsol": 2.47, "RPBE": 2.36, "optB86b-vdW": 2.47}, {"member": "HfC (C site)", "r²SCAN": 3.88, "PBEsol": 3.7, "RPBE": 3.57, "optB86b-vdW": 3.79}, {"member": "TaC (C site)", "r²SCAN": 3.12, "PBEsol": 3.16, "RPBE": 2.91, "optB86b-vdW": 3.14}, {"member": "WC (C site)", "note": "A host atom's hop limits the path, and atoms can take wrong sites well under its top. Cycles with two host atoms on wrong sites weren't tried, so the barrier is an upper bound. Its own record lists a doubt.", "r²SCAN": 3.35, "PBEsol": 3.01, "RPBE": 3.0, "optB86b-vdW": 3.06}]}, {"quantity": "the activation energy at a fixed concentration of vacancies, in eV", "methods_and_checks": [{"for": ["TiC (C site)", "Ti₃SiC₂ (Si site)", "ZrC (C site)", "NbC (C site)", "hexagonal MoC (C site)", "HfC (C site)", "TaC (C site)", "WC (C site)"], "about": "Calculated in the DFT code at 0 K, at r²SCAN's structures, which began from a learned potential's search. The other methods are single points. In compounds, activation energies were on average 51% off the measured ones, and 9 of 10 were too high. That misses our mark for the values."}, {"for": ["VC (C site)"], "about": "The other methods are single points. In compounds, activation energies were on average 51% off the measured ones, and 9 of 10 were too high. That misses our mark for the values."}], "members": [{"member": "TiC (C site)", "r²SCAN": 3.07, "PBEsol": 2.97, "RPBE": 2.79, "optB86b-vdW": 3.02}, {"member": "Ti₃SiC₂ (Si site)", "r²SCAN": 0.84, "PBEsol": 0.81, "RPBE": 0.78, "optB86b-vdW": 0.8}, {"member": "VC (C site)"}, {"member": "ZrC (C site)", "note": "Its own record lists a doubt.", "r²SCAN": 3.27, "PBEsol": 3.15, "RPBE": 3.01, "optB86b-vdW": 3.24}, {"member": "NbC (C site)", "note": "Its own record lists a doubt.", "r²SCAN": 2.97, "PBEsol": 3.0, "RPBE": 2.77, "optB86b-vdW": 2.98}, {"member": "hexagonal MoC (C site)", "note": "A host atom's hop limits the path, and atoms can take wrong sites well under its top. Cycles with two host atoms on wrong sites weren't tried, so the barrier is an upper bound. Its own record lists a doubt.", "r²SCAN": 1.96, "PBEsol": 1.91, "RPBE": 1.78, "optB86b-vdW": 1.88}, {"member": "HfC (C site)", "r²SCAN": 3.73, "PBEsol": 3.55, "RPBE": 3.42, "optB86b-vdW": 3.64}, {"member": "TaC (C site)", "r²SCAN": 3.0, "PBEsol": 3.07, "RPBE": 2.8, "optB86b-vdW": 3.03}, {"member": "WC (C site)", "note": "A host atom's hop limits the path, and atoms can take wrong sites well under its top. Cycles with two host atoms on wrong sites weren't tried, so the barrier is an upper bound. Its own record lists a doubt.", "r²SCAN": 2.69, "PBEsol": 2.42, "RPBE": 2.38, "optB86b-vdW": 2.41}]}, {"quantity": "the binding energy of the lowest pair of the guest and a vacancy, positive where they attract, in eV", "methods_and_checks": [{"for": ["TiC (C site)", "Ti₃SiC₂ (Si site)", "ZrC (C site)", "NbC (C site)", "hexagonal MoC (C site)", "HfC (C site)", "TaC (C site)", "WC (C site)"], "about": "Calculated in the DFT code at 0 K, at r²SCAN's structures, which began from a learned potential's search. The other methods are single points. In compounds, activation energies were on average 51% off the measured ones, and 9 of 10 were too high. That misses our mark for the values."}, {"for": ["VC (C site)"], "about": "The other methods are single points. In compounds, activation energies were on average 51% off the measured ones, and 9 of 10 were too high. That misses our mark for the values."}], "members": [{"member": "TiC (C site)", "r²SCAN": 0.13, "PBEsol": 0.13, "RPBE": 0.13, "optB86b-vdW": 0.13}, {"member": "Ti₃SiC₂ (Si site)", "r²SCAN": -0.04, "PBEsol": -0.01, "RPBE": -0.02, "optB86b-vdW": -0.03}, {"member": "VC (C site)"}, {"member": "ZrC (C site)", "note": "Its own record lists a doubt.", "r²SCAN": 0.13, "PBEsol": 0.12, "RPBE": 0.13, "optB86b-vdW": 0.12}, {"member": "NbC (C site)", "note": "Its own record lists a doubt.", "r²SCAN": -0.01, "PBEsol": 0.0, "RPBE": 0.01, "optB86b-vdW": 0.0}, {"member": "hexagonal MoC (C site)", "note": "A host atom's hop limits the path, and atoms can take wrong sites well under its top. Cycles with two host atoms on wrong sites weren't tried, so the barrier is an upper bound. Its own record lists a doubt.", "r²SCAN": 0.67, "PBEsol": 0.55, "RPBE": 0.58, "optB86b-vdW": 0.59}, {"member": "HfC (C site)", "r²SCAN": 0.15, "PBEsol": 0.15, "RPBE": 0.15, "optB86b-vdW": 0.15}, {"member": "TaC (C site)", "r²SCAN": 0.11, "PBEsol": 0.09, "RPBE": 0.11, "optB86b-vdW": 0.11}, {"member": "WC (C site)", "note": "A host atom's hop limits the path, and atoms can take wrong sites well under its top. Cycles with two host atoms on wrong sites weren't tried, so the barrier is an upper bound. Its own record lists a doubt.", "r²SCAN": 0.67, "PBEsol": 0.59, "RPBE": 0.62, "optB86b-vdW": 0.65}]}]}